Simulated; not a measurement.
{"formula": "BiScO3", "space_group": "R3c", "property": "Bader charges", "method": {"name": "r²SCAN, with Bader's analysis of the density", "program": "our DFT code", "known_error": "In our tests on over 100 crystals, our DFT code's and VASP's mean charges of an element differed by 0.01 e in the median, and by about 0.3 e at most, in perchlorates, where our DFT code's match a calculation with all the electrons."}, "notes": ["A Bader charge is not an oxidation state: in a salt it's usually smaller, and in an alloy it also counts how the atoms share the space.", "Our own script averages the atoms' charges, and gives any maximum of the density on a bond between two like atoms of a non-metal or metalloid to those atoms.", "The values leave out spin–orbit coupling.", "The remaining notes are on the crystal's structure and ground state.", "With spin–orbit coupling a gap in r²SCAN is usually too narrow, so it needn't be nearer the real one than the gap without."], "structure": {"cell": {"a": 5.756, "c": 14.423}, "sites": [["Bi", "6a", 0, 0, 0], ["Sc", "6a", 0, 0, 0.2148], ["O", "18b", 0.1013, 0.359, 0.2772]], "relaxed_in": "r²SCAN", "starting_structure": "a calculated one from the Materials Project"}, "values": {"mean_charges_e": {"Bi": 1.91, "Sc": 2.09, "O": -1.33}, "mean_basin_volumes_Å3": {"Bi": 18.9, "Sc": 8.4, "O": 13.9}}, "ground_state": {"method": "r²SCAN", "program": "our DFT code", "energy_above_hull_meV_per_atom": 27, "magnetic_order": "none"}, "notes_on_the_results": {"notes": ["The remaining notes are on the crystal's structure and ground state.", "Without spin–orbit coupling, a wide gap in r²SCAN of an oxide of Bi is typically within about 10% of the measured edge of absorption."]}, "run_times": {"this_property": ["Our DFT code, r²SCAN single point with Bader charges (10 atoms, 7×7×7 k-mesh): 15 s on 4 vCPUs (AMD EPYC)."]}}